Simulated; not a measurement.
{"formula": "Hf4Fe3Zn", "space_group": "P4/mmm", "property": "magnetic ground state among collinear orders", "method": {"name": "r²SCAN", "program": "dft", "known_error": "On metals of V to Ni other than oxides and halides in our tests, it told rightly whether a magnet has a net moment or is an antiferromagnet in 82 of 96, made strong magnets' net moments 14% too large on average, and gave moments to 13 of 22 that have no magnetic order. Its competing phases and elements may have used any of our builds. Put on one zero, their energies agreed within 0.13 meV per atom in nine of ten, but about one magnetic run in fifty ended in another state."}, "notes": ["The moments are spins alone, and a site's is that within a sphere whose radius is about 0.4 of its atom's shortest bond.", "A label such as Hf2 counts that element's sites, in the structure's order.", "The values with spin–orbit coupling rest on a further run, with no atom moved and the spins started along c. All the others leave it out.", "The polarisation is averaged over about 0.1 eV.", "Moments that are too large can reverse the polarisation's sign, as they do in iron.", "r²SCAN puts the magnetic metals Cr, Fe and Co too low in energy beside many of their compounds, so one that has been made can seem unstable, most of all where that element is among its competing phases.", "In our tests r²SCAN made most magnetic metals' net moments too large, a few by over half. A weak moment can be several times too large, and even a large one may not be real."], "caution": "Some of these results are doubtful; see the notes after them.", "structure": {"cell": {"a": 3.188, "c": 12.717}, "sites": [["Hf", "2g", 0, 0, 0.1215], ["Hf", "2g", 0, 0, 0.3632], ["Fe", "1c", 0.5, 0.5, 0], ["Fe", "2h", 0.5, 0.5, 0.2471], ["Zn", "1d", 0.5, 0.5, 0.5]], "relaxed_in": "r²SCAN", "starting_structure": "a calculated one from the Alexandria database"}, "values": {"magnetic_order": "ferrimagnetic", "kind_of_order_is_decided_in_this_method": false, "net_moment_μB_per_formula_unit": 0.5, "magnetisation_T": 0.045, "site_moments_μB": {"Hf2": -0.21, "Fe1": -1.2, "Fe2": 1.33}, "spin_polarisation_at_fermi_level_percent": 17, "with_spin_orbit": {"sizes_of_spin_moments_μB": {"Hf": {"from": 0.01, "to": 0.2}, "Fe": {"from": 1.19, "to": 1.38}}, "net_spin_moment_μB_per_formula_unit": 0.65}, "without_it_on_the_same_k_points": {"sizes_of_spin_moments_μB": {"Hf": {"from": 0.01, "to": 0.2}, "Fe": {"from": 1.19, "to": 1.37}}, "net_spin_moment_μB_per_formula_unit": 0.65}, "list_of_orders": [{"order": "the ground state's order (spins opposed in all of the Fe1–Fe2 pairs at 3.14 Å, none of the Fe1–Fe1 pairs at 3.19 Å and none of the Fe2–Fe2 pairs at 6.43 Å)", "energy_meV_per_magnetic_atom": 0}, {"order": "spins opposed in all of the Fe1–Fe2 pairs at 3.14 Å, none of the Fe1–Fe1 pairs at 3.19 Å and all of the Fe2–Fe2 pairs at 6.43 Å", "energy_meV_per_magnetic_atom": 1.2}, {"order": "spins opposed in half of the Fe1–Fe2 pairs at 3.14 Å, none of the Fe1–Fe1 pairs at 3.19 Å and all of the Fe2–Fe2 pairs at 6.43 Å", "energy_meV_per_magnetic_atom": 8.1}]}, "ground_state": {"method": "r²SCAN", "program": "dft", "energy_above_hull_meV_per_atom": 56}, "notes_on_the_results": {"notes": ["By their coarse meshes of k-points, the list's energies can be several meV off.", "The magnetic order is undecided, since the lowest states are too close to rank with confidence. One of them has opposed spins and no net moment, and the values are for another. Spins are opposed in all of the Fe1–Fe2 pairs at 3.14 Å and in none of the Fe1–Fe1 pairs at 3.19 Å.", "This is the lowest state found from 19 collinear starts. The list's distances and energies, per Fe, are from rougher runs with fewer k-points, on the structure relaxed from parallel spins. With the two compared states relaxed and with the full k-points, this state lies 19.0 meV per Fe below parallel spins. The list leaves out further states, from +17.5 up."]}}